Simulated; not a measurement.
{"series": "Core levels after adsorption of water and the alcohols, ROH, on bare monoclinic ZrO₂(-111)", "what_changes": "the group R", "about": "These values are gathered from the members' own records, and the series may have further members that aren't given here. A pair of members is compared in the methods that have both. The methods disagree on it if two put it in opposite orders, each by more than any stated margin, and it's otherwise too close to tell if one is within that margin. Signs are counted likewise. A percentage is null where the mean size is within the margin. Agreement between methods doesn't show that they're right.", "quantities": [{"quantity": "O 1s binding energy from the clean face's vacuum level, in eV", "methods_and_checks": ["Plane-wave PAW DFT in VASP 6.6.1, as the difference of total energies with and without a core hole, corrected on a surface for the hole's periodic images. Each functional takes the same structure, which r²SCAN+rVV10 in our DFT code relaxed, mostly from a learned potential's proposal. Each element's binding energies are tied to one measured line, so the functionals' agreement on their size shows little, and it's their changes between members that test them. The runs have a frozen core, and on our test molecules r²SCAN's 2p shifts of Al, Si, P and S were on average 6 to 7% larger than all-electron PySCF's, by up to 0.6 eV, and some metals' were off by as large a share or more. A small shift whose initial- and final-state parts nearly cancel can be off by a larger one. A member with unlike atoms of an element gives the sort that its note names. Unless the quantity names an element, that atom can be of another element from one member to the next, as the one that binds comes first. Outside metals each face has its own zero, its vacuum level, so a change of binding energy between faces includes that of their potentials, and spectra wouldn't show it as it stands. Members can differ in their site and coverage, and their own records have the known errors."], "members": [{"member": "H2O", "note": "1s of O in H2O, bonded to 2 H, and to Zr of the surface; its sort is unchecked against measurements", "r²SCAN": 538.2, "HSE06": 538.21, "PBEsol": 538.16}, {"member": "MeOH", "note": "1s of O in MeOH, bonded to H and C, and to Zr of the surface; its sort is unchecked against measurements", "r²SCAN": 537.79, "HSE06": 537.79, "PBEsol": 537.84}, {"member": "EtOH", "note": "1s of O in EtOH, bonded to H and C, and to Zr of the surface; its sort is unchecked against measurements", "r²SCAN": 537.7, "HSE06": 537.7, "PBEsol": 537.75}, {"member": "iPrOH", "note": "1s of O in iPrOH, bonded to H and C, and to Zr of the surface; its sort is unchecked against measurements", "r²SCAN": 537.56, "HSE06": 537.57, "PBEsol": 537.61}], "agreement": {"margin": 0.1, "all methods": {"on_each_member's_sign": {"agree": 4, "disagree": 0}, "on_each_pair's_order": {"agree": 5, "disagree": 0, "too_close_to_tell": 1}}, "HSE06 against r²SCAN": {"on_each_member's_sign": {"agree": 4, "disagree": 0}, "on_each_pair's_order": {"agree": 5, "disagree": 0, "too_close_to_tell": 1}, "mean_difference": 0.005, "mean_absolute_difference_as_percent_of_the_mean_size": 0.0, "mean_absolute_difference_in_changes_between_members_as_percent_of_their_mean_size": 2.0}, "PBEsol against r²SCAN": {"on_each_member's_sign": {"agree": 4, "disagree": 0}, "on_each_pair's_order": {"agree": 5, "disagree": 0, "too_close_to_tell": 1}, "mean_difference": 0.0275, "mean_absolute_difference_as_percent_of_the_mean_size": 0.0, "mean_absolute_difference_in_changes_between_members_as_percent_of_their_mean_size": 13.4}}}, {"quantity": "shift of the named atom's line from the free molecule's, in eV", "methods_and_checks": ["Plane-wave PAW DFT in VASP 6.6.1, as the difference of total energies with and without a core hole, corrected on a surface for the hole's periodic images. Each functional takes the same structure, which r²SCAN+rVV10 in our DFT code relaxed, mostly from a learned potential's proposal. Each element's binding energies are tied to one measured line, so the functionals' agreement on their size shows little, and it's their changes between members that test them. The runs have a frozen core, and on our test molecules r²SCAN's 2p shifts of Al, Si, P and S were on average 6 to 7% larger than all-electron PySCF's, by up to 0.6 eV, and some metals' were off by as large a share or more. A small shift whose initial- and final-state parts nearly cancel can be off by a larger one. A member with unlike atoms of an element gives the sort that its note names. Unless the quantity names an element, that atom can be of another element from one member to the next, as the one that binds comes first. Outside metals each face has its own zero, its vacuum level, so a change of binding energy between faces includes that of their potentials, and spectra wouldn't show it as it stands. Members can differ in their site and coverage, and their own records have the known errors."], "members": [{"member": "H2O", "note": "1s of O in H2O, bonded to 2 H, and to Zr of the surface; counted from free H2O's O bonded to 2 H; its sort is unchecked against measurements", "r²SCAN": -1.7, "HSE06": -1.69, "PBEsol": -1.74}, {"member": "MeOH", "note": "1s of O in MeOH, bonded to H and C, and to Zr of the surface; counted from free MeOH's O bonded to H and C; its sort is unchecked against measurements", "r²SCAN": -1.31, "HSE06": -1.31, "PBEsol": -1.34}, {"member": "EtOH", "note": "1s of O in EtOH, bonded to H and C, and to Zr of the surface; counted from free EtOH's O bonded to H and C; its sort is unchecked against measurements", "r²SCAN": -1.07, "HSE06": -1.06, "PBEsol": -1.08}, {"member": "iPrOH", "note": "1s of O in iPrOH, bonded to H and C, and to Zr of the surface; counted from free iPrOH's O bonded to H and C; its sort is unchecked against measurements", "r²SCAN": -0.94, "HSE06": -0.93, "PBEsol": -0.96}], "agreement": {"margin": 0.1, "all methods": {"on_each_member's_sign": {"agree": 4, "disagree": 0}, "on_each_pair's_order": {"agree": 6, "disagree": 0}}, "HSE06 against r²SCAN": {"on_each_member's_sign": {"agree": 4, "disagree": 0}, "on_each_pair's_order": {"agree": 6, "disagree": 0}, "mean_difference": 0.0075, "mean_absolute_difference_as_percent_of_the_mean_size": 0.6, "mean_absolute_difference_in_changes_between_members_as_percent_of_their_mean_size": 1.2}, "PBEsol against r²SCAN": {"on_each_member's_sign": {"agree": 4, "disagree": 0}, "on_each_pair's_order": {"agree": 6, "disagree": 0}, "mean_difference": -0.025, "mean_absolute_difference_as_percent_of_the_mean_size": 2.0, "mean_absolute_difference_in_changes_between_members_as_percent_of_their_mean_size": 4.0}}}, {"quantity": "shift from the substrate's own line, of a surface atom that the species has changed, in eV", "methods_and_checks": ["Plane-wave PAW DFT in VASP 6.6.1, as the difference of total energies with and without a core hole, corrected on a surface for the hole's periodic images. Each functional takes the same structure, which r²SCAN+rVV10 in our DFT code relaxed, mostly from a learned potential's proposal. Each element's binding energies are tied to one measured line, so the functionals' agreement on their size shows little, and it's their changes between members that test them. The runs have a frozen core, and on our test molecules r²SCAN's 2p shifts of Al, Si, P and S were on average 6 to 7% larger than all-electron PySCF's, by up to 0.6 eV, and some metals' were off by as large a share or more. A small shift whose initial- and final-state parts nearly cancel can be off by a larger one. A member with unlike atoms of an element gives the sort that its note names. Unless the quantity names an element, that atom can be of another element from one member to the next, as the one that binds comes first. Outside metals each face has its own zero, its vacuum level, so a change of binding energy between faces includes that of their potentials, and spectra wouldn't show it as it stands. Members can differ in their site and coverage, and their own records have the known errors."], "members": [{"member": "H2O", "note": "3d5/2 of surface Zr bonded to 6 O, and to O of the species; its sort is unchecked against measurements", "r²SCAN": 0.08, "HSE06": 0.09, "PBEsol": 0.07}, {"member": "MeOH", "note": "3d5/2 of surface Zr bonded to 6 O, and to O of the species; its sort is unchecked against measurements", "r²SCAN": 0.06, "HSE06": 0.08, "PBEsol": 0.04}, {"member": "EtOH", "note": "3d5/2 of surface Zr bonded to 6 O, and to O of the species; its sort is unchecked against measurements", "r²SCAN": 0.05, "HSE06": 0.07, "PBEsol": 0.04}, {"member": "iPrOH", "note": "3d5/2 of surface Zr bonded to 6 O, and to O of the species; its sort is unchecked against measurements", "r²SCAN": 0.04, "HSE06": 0.06, "PBEsol": 0.03}], "agreement": {"margin": 0.1, "all methods": {"on_each_member's_sign": {"agree": 0, "disagree": 0, "too_close_to_tell": 4}, "on_each_pair's_order": {"agree": 0, "disagree": 0, "too_close_to_tell": 6}}, "HSE06 against r²SCAN": {"on_each_member's_sign": {"agree": 0, "disagree": 0, "too_close_to_tell": 4}, "on_each_pair's_order": {"agree": 0, "disagree": 0, "too_close_to_tell": 6}, "mean_difference": 0.0175, "mean_absolute_difference_as_percent_of_the_mean_size": null, "mean_absolute_difference_in_changes_between_members_as_percent_of_their_mean_size": null}, "PBEsol against r²SCAN": {"on_each_member's_sign": {"agree": 0, "disagree": 0, "too_close_to_tell": 4}, "on_each_pair's_order": {"agree": 0, "disagree": 0, "too_close_to_tell": 6}, "mean_difference": -0.0125, "mean_absolute_difference_as_percent_of_the_mean_size": null, "mean_absolute_difference_in_changes_between_members_as_percent_of_their_mean_size": null}}}, {"quantity": "C 1s binding energy from the clean face's vacuum level, in eV", "methods_and_checks": ["Plane-wave PAW DFT in VASP 6.6.1, as the difference of total energies with and without a core hole, corrected on a surface for the hole's periodic images. Each functional takes the same structure, which r²SCAN+rVV10 in our DFT code relaxed, mostly from a learned potential's proposal. Each element's binding energies are tied to one measured line, so the functionals' agreement on their size shows little, and it's their changes between members that test them. The runs have a frozen core, and on our test molecules r²SCAN's 2p shifts of Al, Si, P and S were on average 6 to 7% larger than all-electron PySCF's, by up to 0.6 eV, and some metals' were off by as large a share or more. A small shift whose initial- and final-state parts nearly cancel can be off by a larger one. A member with unlike atoms of an element gives the sort that its note names. Unless the quantity names an element, that atom can be of another element from one member to the next, as the one that binds comes first. Outside metals each face has its own zero, its vacuum level, so a change of binding energy between faces includes that of their potentials, and spectra wouldn't show it as it stands. Members can differ in their site and coverage, and their own records have the known errors."], "members": [{"member": "MeOH", "note": "1s of C in MeOH, bonded to 3 H and O; its sort is unchecked against measurements", "r²SCAN": 291.71, "HSE06": 291.76, "PBEsol": 291.62}, {"member": "EtOH", "note": "1s of C in EtOH, bonded to 2 H, O and C; its sort is unchecked against measurements", "r²SCAN": 291.82, "HSE06": 291.88, "PBEsol": 291.77}, {"member": "iPrOH", "note": "1s of C in iPrOH, bonded to H, O and 2 C; its sort is unchecked against measurements", "r²SCAN": 291.79, "HSE06": 291.88, "PBEsol": 291.78}], "agreement": {"margin": 0.1, "all methods": {"on_each_member's_sign": {"agree": 3, "disagree": 0}, "on_each_pair's_order": {"agree": 1, "disagree": 0, "too_close_to_tell": 2}}, "HSE06 against r²SCAN": {"on_each_member's_sign": {"agree": 3, "disagree": 0}, "on_each_pair's_order": {"agree": 1, "disagree": 0, "too_close_to_tell": 2}, "mean_difference": 0.0667, "mean_absolute_difference_as_percent_of_the_mean_size": 0.0, "mean_absolute_difference_in_changes_between_members_as_percent_of_their_mean_size": null}, "PBEsol against r²SCAN": {"on_each_member's_sign": {"agree": 3, "disagree": 0}, "on_each_pair's_order": {"agree": 1, "disagree": 0, "too_close_to_tell": 2}, "mean_difference": -0.05, "mean_absolute_difference_as_percent_of_the_mean_size": 0.0, "mean_absolute_difference_in_changes_between_members_as_percent_of_their_mean_size": null}}}]}